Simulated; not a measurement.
{"formula": "NiRh4Pt4", "space_group": "I4/mmm", "property": "Bader charges", "method": {"name": "r²SCAN, with Bader's analysis of the density", "program": "our DFT code", "known_error": "In our tests on over 100 crystals, our DFT code's and VASP's mean charges of an element differed by 0.01 e in the median, and by about 0.3 e at most, in perchlorates, where our DFT code's match a calculation with all the electrons."}, "notes": ["A Bader charge is not an oxidation state: in a salt it's usually smaller, and in an alloy it also counts how the atoms share the space.", "Our own script averages the atoms' charges, and gives any maximum of the density on a bond between two like atoms of a non-metal or metalloid to those atoms.", "Electrons between the atoms, as in an electride, count as an atom's unless the density has a maximum there.", "The values leave out spin–orbit coupling.", "The remaining notes are on the crystal's structure and ground state.", "r²SCAN can give a metal moments that are too large, or that the real one lacks, and can choose the wrong order."], "values": {"mean_charges_e": {"Ni": 0.47, "Rh": 0.14, "Pt": -0.26}, "mean_basin_volumes_Å3": {"Ni": 10.2, "Rh": 13.6, "Pt": 15.9}}, "structure": {"cell": {"a": 8.191, "c": 3.818}, "sites": [["Ni", "2a", 0, 0, 0], ["Rh", "8i", 0.3375, 0, 0], ["Pt", "8h", 0.3357, 0.3357, 0]], "relaxed_in": "r²SCAN", "starting_structure": "a calculated one from the Alexandria database"}, "ground_state": {"method": "r²SCAN", "program": "our DFT code", "energy_above_hull_meV_per_atom": 23, "magnetic_order": "ferromagnetic"}, "run_times": {"this_property": ["Our DFT code, r²SCAN single point with Bader charges (9 atoms, 1,280 k-points, spin-polarised): 44 s on 16 vCPUs (AMD EPYC)."]}}